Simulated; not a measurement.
{"formula": "AsSO5", "space_group": "P-1", "property": "elastic stiffness", "method": {"name": "r²SCAN, from the stresses under strains of about 1% with the atoms relaxed, at 0 K", "program": "dft", "known_error": "In our tests of r²SCAN on semiconductors and insulators without moments, the bulk modulus was typically 6% from the measured one (167 crystals), and the shear modulus 4%, mostly too high (57)."}, "notes": ["The constants are the independent ones, in Voigt's notation, with x along a and y in the plane of a and b.", "The first three moduli are a polycrystal's, as Hill's means of Reuss's and Voigt's bounds, and they give the sound speeds and the Debye temperature. The hydrostatic bulk modulus is a single crystal's, in the limit of zero pressure. The minimum conductivity is Cahill's estimate of what vibrations alone would carry in the same solid fully disordered, at high temperature, and isn't the crystal's.", "An elastically stable crystal can still have unstable vibrations.", "The remaining notes are on the crystal's structure and ground state.", "The gap in r²SCAN is typically 20 to 30% too narrow, by our tests."], "caution": "Some of these results are doubtful; see the notes after them.", "structure": {"cell": {"a": 5.069, "b": 5.497, "c": 6.893, "alpha": 107.24, "beta": 105.12, "gamma": 99.22}, "sites": [["As", "1a", 0, 0, 0], ["As", "1b", 0, 0, 0.5], ["S", "2i", 0.342, 0.665, 0.2579], ["O", "2i", 0.0966, 0.942, 0.7317], ["O", "2i", 0.1154, 0.6791, 0.3611], ["O", "2i", 0.3164, 0.389, 0.1416], ["O", "2i", 0.3223, 0.8189, 0.1153], ["O", "2i", 0.3799, 0.227, 0.5622]], "relaxed_in": "r²SCAN", "starting_structure": "a calculated one from the Alexandria database"}, "values": {"bulk_modulus_GPa": 56.1, "shear_modulus_GPa": 28.7, "young_modulus_GPa": 73.6, "poisson_ratio": 0.28, "elastically_stable": true, "elastic_constants_GPa": {"C11": 100, "C12": 32.3, "C13": 30.1, "C22": 84.8, "C23": 51.1, "C33": 179, "C44": 49.1, "C55": 45.1, "C66": 15.6, "C14": 10.9, "C15": -3.7, "C16": 8.0, "C24": 6.5, "C25": 5.7, "C26": 10.0, "C34": -21.0, "C35": -29.0, "C36": 11.2, "C45": 16.6, "C46": -2.5, "C56": 12.8}, "density_g_per_cm3": 3.63, "hydrostatic_bulk_modulus_GPa": 46.4, "bulk_modulus_bounds_GPa": [46.4, 65.7], "shear_modulus_bounds_GPa": [18.8, 38.7], "universal_anisotropy_index": 5.7, "bulk_over_shear_modulus": 1.95, "young_moduli_along_x_y_z_GPa": [78.7, 59.0, 107], "linear_compressibilities_along_x_y_z_per_TPa": [8.98, 8.26, 4.28], "longitudinal_sound_speed_km_per_s": 5.1, "transverse_sound_speed_km_per_s": 2.81, "mean_sound_speed_km_per_s": 3.14, "debye_temperature_K": 405, "minimum_lattice_thermal_conductivity_W_per_m_K": 1.1}, "ground_state": {"method": "r²SCAN", "program": "dft", "energy_above_hull_meV_per_atom": 99, "magnetic_order": "none"}, "notes_on_the_results": {"notes": ["The crystal is so anisotropic that its polycrystal's moduli are only a rough guide."]}, "run_times": {"this_property": ["r²SCAN relaxation in a fixed cell for the elastic constants, 13 runs (14 atoms, 120 k-points): from 10 s (4 steps) to 46 s (8 steps) on 16 vCPUs (AMD EPYC), summing to 4.2 min."]}}